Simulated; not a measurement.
{"property": "core-level binding energies and their shifts (XPS)", "surface": "hydroxylated α-Al₂O₃(0001), with 15.3 bridging OH per nm²", "species": "BMe3 (trimethylborane), adsorbed whole. Its B is bonded to 1 O of the surface.", "structure_from": "r²SCAN+rVV10 in our DFT code relaxed it, after a search with a learned potential. It's the lowest structure found in which the adsorbate stays whole, and its reactions, which may lead lower, weren't searched for. In that functional it lies at -0.55 eV from the clean slab and the free adsorbate.", "series": ["Core levels after adsorption of compounds of B on hydroxylated α-Al₂O₃(0001), with 15.3 bridging OH per nm², changing the ligands", "Core levels after adsorption of the compounds MMe3 on hydroxylated α-Al₂O₃(0001), with 15.3 bridging OH per nm², changing the central atom M", "Core levels after adsorption of BMe3 on hydroxylated crystalline oxides, changing the oxide", "Core levels after adsorption of BMe3 on the metals, nitrides and oxides that meet in selective deposition, changing the surface", "Core levels after adsorption of BMe3 on α-Al₂O₃(0001), changing how the surface is ended"], "slab": "The slab was cut from the bulk crystal, with 4 Al–O₃–Al layers, of which the lowest is held. Each outer Al was replaced by three H. Its back is bare and relaxed. Here its cell has 49 Al, 84 O, 30 H, B and 3 C in all, on 1.37 nm², which makes 0.73 of the added species per nm².", "definition": "A binding energy is the energy that takes one electron out of that atom's core shell, with the other electrons relaxed and the nuclei held, as in the main line of an X-ray photoelectron spectrum (XPS). It counts from the clean face's vacuum level, with the substrate's own lines held where they are on the clean face, as spectra are aligned in practice. A measured spectrum counts from the sample's Fermi level, and so lies several eV lower, so it's the distances between the lines here, the substrate's included, that compare with one. A shift is this line less the other, so that a positive one is a higher binding energy. Its initial-state part is the change in the depth of the shell's Kohn–Sham level without a hole, and its final-state part is the rest, which is negative where the hole is better screened. Satellites, multiplets and vibrations are left out.", "method": "Plane-wave PAW DFT in VASP 6.6.1, in r²SCAN, HSE06 and PBEsol, all on that one structure, with a cutoff of 450 eV, real-space projectors, Gaussian smearing of 0.05 eV, the Γ point, and the Coulomb kernel cut off across the vacuum. The PAW files are Al_GW, O, H, B and C. Each energy is the difference of two self-consistent total energies, with and without the hole (ΔSCF). The hole is spherical and has no spin, and the rest of the core is frozen. The runs have no spin. The electron leaves the slab. Our own classical correction turns the thin slab, with a hole in every cell, into a thick solid with one hole. It treats the hole as a charge in a layered dielectric (after Komsa and Pasquarello, Phys. Rev. Lett. 110, 095505, 2013), whose permittivity is the slab's own answer to a field in r²SCAN. With a hole the bands' fillings are held, with few or no empty bands, so VASP's warnings of too few bands and of their order are expected. The energy is minimised until a step gains under 3 meV, or for at most 16 steps (twice, if those still gain over 30), in PBEsol from the ground state's orbitals, and then in each other functional from the last one's. That aims at the state which grows out of the ground state, though where the hole pulls an empty level down, electrons can drift into it. Charges are Bader's, from critic2, and count the hole's own. They're only a rough guide to a shift, since a hole makes its atom's basin swell, and the border between two atoms of one element moves easily. So a species' gain of Bader electrons overstates what the hole draws from the slab, most of all where its atom is bonded to the surface. A bond here is a distance within about 0.4 Å of the sum of two covalent radii.", "scale": "The calculation gives only differences, so each functional is made to match one measured line of each element, which no shift depends on: B 1s at 199.98 eV in BCl3 gas (as given by Beach, 1985); C 1s at 290.84 eV in CH4 gas (as given by Wang and Chong, 2025); O 1s at 539.9 eV in H2O gas (as given by Ozaki et al., 2016); Al 2p3/2 at 72.7 eV from the Fermi level in aluminium (as given by Preobrajenski et al., 2021), with HSE06 made to match r²SCAN on AlCl3 gas instead. ", "known_errors": "Our lab check was on OH, water and small molecules on oxides, half of them on TiO₂. r²SCAN missed 14 measured shifts between two lines of one element in one sample by 0.30 eV on average, or 11% of their mean size (HSE06 by 0.31 eV and PBEsol by 0.29 eV), and by 1.1 at most, and had the right sign in 14 of the 14 of 0.2 eV or more. It missed 4 distances between lines of unlike elements by 0.34 eV on average, or 0.16% (HSE06 by 0.26 eV and PBEsol by 0.53 eV), and by 0.5 at most. That met our own marks. It had no case like this one, with such a species on this sort of substrate, so these values' errors may be larger. The scale of Al is set in a metallic crystal, and carries over to other materials less well. On such scales r²SCAN's binding energies of gases were off from measurements by -0.1 to +0.1 eV for Sn, -1.2 to -0.3 eV for Ti, -1.1 to -0.3 eV for Cr, +0.3 to +0.4 eV for Fe and +0.2 to +0.9 eV for Co (at most 0.3%), and no other element was tested. A distance between such a line and another element's has that error too, and shifts between like compounds should be surer. On the molecules by which we chose the PAW files, r²SCAN's shifts differed on average from those of all-electron PySCF, whose whole core relaxes, by 0.10 eV for B (3%; 5 molecules; 0.12 eV in the final-state part alone), 0.05 eV for C (1%; 10 molecules; 0.03 eV in the final-state part alone), 0.03 eV for O (2%; 8 molecules; 0.05 eV in the final-state part alone) and 0.15 eV for Al (6%; 6 molecules; 0.09 eV in the final-state part alone). In tests on a few insulators and semiconductors, a line moved by 0.03 eV on average and 0.16 at most with the holes twice as far apart, at the same coverage (21 holes, in PBEsol); by 0.03 eV on average and 0.10 at most with a thicker slab (9 holes, in PBEsol); by 0.01 eV on average and 0.08 at most with a finer k-mesh (15 holes, in PBEsol); by 0.03 eV on average and 0.13 at most with a cutoff of 600 eV and exact projectors (9 holes, in r²SCAN). Between our thin slabs of one compound, the distance of the substrate's own lines from each other varies by up to about 0.4 eV (0.7 in SrTiO₃). No shift of a surface species from a free molecule was checked against measurements, and such a one also has the error of the face's vacuum level. The lines are for this coverage, and include the field of the species in the other cells. In three PBEsol tests outside metals, a quarter of the coverage moved a line by 0.14 to 0.37 eV, or 14 to 27% of the species' change to the vacuum level. A line also depends on its structure: bonds 0.02 Å shorter moved one molecule's Hf 4f by 0.22 eV.", "substrate": {"about": "Its own lines are of a hole on one atom near the clean slab's middle, which is only 4 Å under its outermost atoms, moved by their initial-state shifts to the mean of that element's atoms there.", "binding_energy_eV": {"Al 2p3/2": {"r²SCAN": 77.52, "HSE06": 77.42, "PBEsol": 77.28}, "O 1s": {"r²SCAN": 534.24, "HSE06": 534.16, "PBEsol": 534.34}}, "standard_deviation_of_those_atoms'_levels_in_r²SCAN_eV": {"Al": 0.13, "O": 0.04}, "electronic_permittivity_in_the_slab's_middle_in_r²SCAN": 3.1, "change_of_the_vacuum_level_from_the_clean_face's_in_r²SCAN_eV": 0.61}, "lines": [{"line": "B 1s", "atom": "B1", "which_is": "B in BMe3, bonded to 3 C, and to O of the surface", "atoms_like_it_with_itself": 1, "bond_lengths_ang": {"C": [1.62, 1.62, 1.63], "surface O": [1.7]}, "height_over_the_clean_face's_outermost_heavy_atom_ang": 2.0, "binding_energy_eV": {"r²SCAN": 193.49, "HSE06": 193.34, "PBEsol": 193.71}, "shifts": [{"from": "free BMe3's B bonded to 3 C", "eV": {"r²SCAN": -2.43, "HSE06": -2.51, "PBEsol": -2.45}, "initial-state_part_in_r²SCAN_eV": -0.87, "final-state_part_in_r²SCAN_eV": -1.56}], "in_r²SCAN": {"bader_charge_without_and_with_the_hole_e": [2.01, 0.38], "species'_gain_of_bader_electrons_with_the_hole": 0.37, "correction_for_the_hole's_images_already_included_eV": 2.48}}, {"line": "C 1s", "atom": "C2", "which_is": "C in BMe3, bonded to 3 H and B", "atoms_like_it_with_itself": 3, "bond_lengths_ang": {"H": [1.09, 1.1, 1.1], "B": [1.62]}, "height_over_the_clean_face's_outermost_heavy_atom_ang": 2.5, "binding_energy_eV": {"r²SCAN": 287.91, "HSE06": 287.9, "PBEsol": 287.97}, "shifts": [{"from": "free BMe3's C bonded to 3 H and B", "eV": {"r²SCAN": -1.98, "HSE06": -2.01, "PBEsol": -1.98}, "initial-state_part_in_r²SCAN_eV": -0.86, "final-state_part_in_r²SCAN_eV": -1.12}], "in_r²SCAN": {"bader_charge_without_and_with_the_hole_e": [-0.61, -1.33], "species'_gain_of_bader_electrons_with_the_hole": 0.1, "range_of_the_like_atoms'_initial-state_shifts_from_this_one_eV": [-0.09, 0.02], "correction_for_the_hole's_images_already_included_eV": 2.54}}, {"line": "O 1s", "atom": "O3", "which_is": "surface O bonded to H and Al, and to B of the species", "atoms_like_it_with_itself": 1, "bond_lengths_ang": {"H": [0.98], "Al": [1.91], "species B": [1.7]}, "hydrogen_bonds": ["donated to O, 1.97 Å from the H", "donated to O, 2.16 Å from the H"], "height_over_the_clean_face's_outermost_heavy_atom_ang": 0.3, "binding_energy_eV": {"r²SCAN": 536.1, "HSE06": 536.04, "PBEsol": 536.12}, "shifts": [{"from": "the substrate's own line", "eV": {"r²SCAN": 1.86, "HSE06": 1.88, "PBEsol": 1.78}, "initial-state_part_in_r²SCAN_eV": 1.54, "final-state_part_in_r²SCAN_eV": 0.32}], "in_r²SCAN": {"bader_charge_without_and_with_the_hole_e": [-1.51, -0.94], "correction_for_the_hole's_images_already_included_eV": 2.29}}], "agreement_of_the_functionals": {"shifts_whose_sign_they_agree_on": 3, "shifts_whose_sign_they_disagree_on": 0, "their_mean_span": "0.07 eV, or 3% of the shifts' mean size"}, "clean_face's_top_atoms'_binding_energies_in_r²SCAN_eV": ["O bonded to H and 2 Al, 0.0 Å deep: 535.89", "O bonded to 4 Al, 2.2 Å deep: 534.48"], "structure": {"about": "In Å, with z along the outward normal. The atoms with lines are numbered, and the rest of the species and the slab's nearest atoms follow.", "cell_ang": [[12.576, 0.0, 0.0], [-6.288, 10.891, 0.0], [0.0, 0.0, 21.0]], "atoms": ["B1 0.00 0.00 0.00", "C2 -1.50 -0.31 0.53", "O3 0.05 0.05 -1.70", "C 1.01 -1.13 0.57", "H 0.93 -1.11 1.67", "H 2.08 -0.94 0.38", "H 0.80 -2.17 0.29", "H -1.43 -0.38 1.62", "H -2.25 0.48 0.37", "H -1.93 -1.27 0.20", "C 0.49 1.45 0.54", "H 0.49 1.41 1.63", "H -0.14 2.31 0.28", "H 1.53 1.69 0.25", "H 0.81 0.66 -1.86", "H -2.47 -0.13 -1.22", "H 2.07 -1.77 -1.20", "Al 0.33 -1.42 -2.89", "H 1.14 2.91 -1.19", "H -1.37 1.83 -1.19", "H -0.48 -2.79 -1.17", "H 3.12 0.30 -1.19", "Al -1.53 0.68 -3.32", "O -2.63 -0.31 -2.15", "O 1.89 -1.92 -2.13", "O 0.98 2.79 -2.12", "H -2.93 -2.37 -2.01", "O -1.68 2.09 -2.06", "O -0.81 -2.53 -2.03", "O 2.77 0.58 -2.04", "O -1.04 -0.91 -4.13", "O 1.43 -0.44 -4.14", "H 1.56 -3.92 -2.00", "O -0.30 1.79 -4.17", "H -4.92 -1.25 -1.20", "O -3.68 -2.98 -2.02", "O 0.81 -4.54 -2.02", "Al -0.57 3.26 -2.92"]}, "run_times": ["the ground state of a slab in VASP, in PBEsol and then r²SCAN and then HSE06, with its answer to a field (167 atoms): 1,832 s on 16 vCPUs (AMD EPYC).", "a core hole of a slab in VASP, in PBEsol and then r²SCAN and then HSE06, 3 runs (167 atoms): 656 to 1,019 s each on 16 vCPUs (AMD EPYC, Intel Xeon)."]}